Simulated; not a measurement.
{"formula": "CaAl2TeO6", "space_group": "C2/c", "property": "lattice thermal conductivity", "of": {"temperature_K": 300}, "method": {"name": "harmonic phonons by finite displacements in r²SCAN", "program": "Our DFT code for the forces and phonopy 4.13 for the interpolation, with our own scripts for the force constants and sums", "known_error": "In our tests of r²SCAN, 11 of 136 crystals with a measured structure had an imaginary mode, and in 7 crystals whose lowest mode was at 20i to 73i cm⁻¹, VASP's lay within 9 cm⁻¹ of it."}, "notes": ["The values leave out spin–orbit coupling.", "The remaining notes are on the crystal's structure and ground state.", "The gap in r²SCAN is typically 20 to 30% too narrow, by our tests."], "caution": "Some of these results are doubtful; see the notes after them.", "structure": {"cell": {"a": 10.32, "b": 9.212, "c": 5.808, "beta": 107.35}, "sites": [["Ca", "4e", 0, 0.1003, 0.25], ["Al", "8f", 0.2136, 0.4103, 0.2397], ["Te", "4e", 0, 0.7153, 0.25], ["O", "8f", 0.1054, 0.1307, 0.6658], ["O", "8f", 0.1179, 0.2586, 0.1002], ["O", "8f", 0.191, 0.458, 0.5154]], "relaxed_in": "r²SCAN", "starting_structure": "a calculated one from the Alexandria database"}, "values": {"conductivity_W_per_m_K": null}, "ground_state": {"method": "r²SCAN", "program": "our DFT code", "energy_above_hull_meV_per_atom": 95, "magnetic_order": "none"}, "notes_on_the_results": {"notes": ["No conductivity was calculated, since the Boltzmann equation needs every phonon to be real.", "There are imaginary modes at 3 of the 6 wavevectors that were calculated. The lowest calculated mode is 63i cm⁻¹ at Γ. It has 47% of its kinetic energy on Ca, 35% on O and 11% on Al. Ca moves furthest. So the crystal would distort at 0 K, unless zero-point motion prevents it. Heat can make such a structure stable, which harmonic phonons can't show."]}, "run_times": {"this_property": ["Our DFT code, r²SCAN single point (20 atoms, 4×4×4 k-mesh): 13 s on 4 vCPUs (AMD EPYC).", "Our DFT code, r²SCAN single point, 141 runs: from 5 s (20 atoms, 4×4×4 k-mesh) to 40 s (40 atoms, 32 k-points) on 16 vCPUs, summing to 38 min.", "Our DFT code, r²SCAN DFPT permittivity and Born charges with their ground state (20 atoms, 36 k-points, further k-points of its own for the field's response): 15 s on 16 vCPUs (AMD EPYC).", "phonopy, phonon spectrum and thermal properties from given force constants (20 atoms): 7 s on 4 vCPUs (AMD EPYC).", "phonopy, phonon density of states from given force constants (20 atoms): 4 s on 4 vCPUs (AMD EPYC).", "Together these used 10 vCPU-hours."]}}